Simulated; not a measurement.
{"conductor": "MoP (WC type)", "space_group": "P-6m2 (187)", "shape": "a free-standing wire along [2-1-10]", "atoms_in_the_bare_cut's_repeat": "Mo2P2", "nominal_diameter_nm_at_r²SCAN's_lattice": 0.48, "series": ["The wires of MoP (WC type) along [2-1-10]"], "about": "The ballistic conductance counts the channels that are open along the current, with the atoms at rest. It's the most that this perfect periodic structure could pass, with ideal contacts, and isn't a resistivity: a real line conducts far less once it's longer than a mean free path, and roughness can scatter its surface's states most.", "method": "Plane-wave PAW DFT in VASP, in r²SCAN, PBEsol, RPBE and PBEsol+SOC, at 450 eV, with the datasets P and Mo_pv, about 11 Å of vacuum and no dipole correction. The structure is r²SCAN's, and in PBEsol and RPBE it's scaled evenly to that method's own bulk volume, without being relaxed again. PBEsol+SOC adds spin–orbit coupling to PBEsol's converged potential, without further self-consistency. The self-consistent run, which gives the work function, has a Gaussian smearing of 0.06 eV, and k-points that span 60 Å or more. In its fixed potential we took the bands and their slopes at 92 k-points in r²SCAN, on a mesh that is 7 times as fine near the Fermi level. Our own script then continued each level linearly across its cell of that mesh, found the chemical potential at 300 K, and averaged the number of open channels over the electrons' energies. The bulk's values are calculated likewise, along the same direction. The nominal diameter and cross-section are those of a cylinder that holds the conductor's atoms at the bulk's mean volume for an atom. The excess energy is at 0 K, over as much of the bulk crystal as its atoms make. 1 fΩ m² is 10⁻¹⁵ Ω m², and one quantum is 77.5 µS.", "structure_found_by": "Of the round cuts of about this diameter through the crystal, we took the one that breaks the fewest bonds for its girth and keeps near the formula, by a count of bonds and not by DFT. It keeps r²SCAN's bulk lattice along its axis, in the shortest repeat. PBEsol relaxed all its atoms, both as cut and from a shaken start with no symmetry. The shaken one ended no lower, to within 4 meV, so r²SCAN then relaxed the other. Longer repeats and other packings weren't searched, so it needn't be the lowest form, and a real wire might reconstruct or break up. r²SCAN's relaxation has 0.1 eV of smearing, and k-points that span 40 Å or more. With those it also tried a start with parallel moments and one with mixed signs. No moment of 0.1 μB stayed that lowers the cell by 3 meV, so the final runs start with no spin. r²SCAN was also searched again with its final run's settings, from parallel and mixed moments, and the lowest settled state is taken if it's over 3 meV lower, in that method alone and with no further relaxation.", "tests": "Our sums gave free electrons' exact conductance within 1% in one, two and three dimensions, but they can miscount at a node or a small gap, usually upwards, unless the mesh there is very fine. Several metals' bulk conductances are within about 1% of those that a second code, our DFT code, gave by another method, and CoSi's and CuAl2's within 3%. A finer mesh moved most tested bulks' by at most about 1%. In six wires, of Cu, Ru, Mo, NiAl, CoSi and NbAs, a cutoff of 600 eV, 5 Å more vacuum or denser k-points in the self-consistent run moved r²SCAN's conductance by at most 1.3%, its excess energy by 0.2% and its work function by 0.09 eV (2%). Two other settings matter more. ", "lab_check": "The conductance hasn't been checked against measurements. The work functions missed our check, on 24 clean faces of ten elements, in films of 1.5 nm or more, against Derry, Kern and Worth's recommended values (as arXiv:1902.07811 quotes them). On average r²SCAN's were 0.28 eV (5.9%) off, PBEsol's 0.20 eV (4.2%) and RPBE's 0.41 eV (8.7%), mostly too low, where our mark was 5%. Their changes between faces were 38 to 43% off, against a mark of 35%, though about 89% had the right sign.", "doubts": ["Some of these results are doubtful; see the notes after them."], "results": {"r²SCAN": {"ballistic_conductance_along": {"[2-1-10]": {"in_quanta_of_2e2_over_h": 2.01, "per_area_of_the_cross_section_per_fOhm_m2": 0.875, "the_bulk's_per_fOhm_m2": 0.6, "over_the_bulk's": 1.46, "quanta_with_the_chemical_potential_shifted_by_eV": {"-0.2": 2.08, "-0.1": 2.36, "+0.1": 2.0, "+0.2": 2.0}, "conductivity_over_the_bulk's_if_all_states_had_one_lifetime": 0.732}}, "density_of_states_at_the_chemical_potential_per_eV_and_atom_of_the_conductor": 0.917, "the_bulk's_density_of_states": 0.369, "work_function_eV": 4.46, "excess_energy_eV_per_atom": 1.713, "excess_energy_per_nominal_surface_J_m2": 2.27, "another_state_of_the_spins": {"from": "larger starting moments", "the_cell's_energy_over_the_state_above_eV": -0.003, "moments_muB": {"least": -0.05, "most": 0.21, "sum": 0.2}}}, "PBEsol": {"lengths_scaled_by": 0.993, "ballistic_conductance_along": {"[2-1-10]": {"in_quanta_of_2e2_over_h": 2.09, "per_area_of_the_cross_section_per_fOhm_m2": 0.92, "the_bulk's_per_fOhm_m2": 0.628, "over_the_bulk's": 1.46, "quanta_with_the_chemical_potential_shifted_by_eV": {"-0.2": 1.31, "-0.1": 2.62, "+0.1": 2.0, "+0.2": 2.0}, "conductivity_over_the_bulk's_if_all_states_had_one_lifetime": 0.584}}, "density_of_states_at_the_chemical_potential_per_eV_and_atom_of_the_conductor": 1.34, "the_bulk's_density_of_states": 0.384, "work_function_eV": 4.44, "excess_energy_eV_per_atom": 1.849, "excess_energy_per_nominal_surface_J_m2": 2.48}, "RPBE": {"lengths_scaled_by": 1.0061, "ballistic_conductance_along": {"[2-1-10]": {"in_quanta_of_2e2_over_h": 2.08, "per_area_of_the_cross_section_per_fOhm_m2": 0.894, "the_bulk's_per_fOhm_m2": 0.604, "over_the_bulk's": 1.48, "quanta_with_the_chemical_potential_shifted_by_eV": {"-0.2": 1.32, "-0.1": 2.62, "+0.1": 2.0, "+0.2": 2.0}, "conductivity_over_the_bulk's_if_all_states_had_one_lifetime": 0.65}}, "density_of_states_at_the_chemical_potential_per_eV_and_atom_of_the_conductor": 1.3, "the_bulk's_density_of_states": 0.408, "work_function_eV": 4.32, "excess_energy_eV_per_atom": 1.444, "excess_energy_per_nominal_surface_J_m2": 1.89}, "PBEsol+SOC": {"lengths_scaled_by": 0.993, "ballistic_conductance_along": {"[2-1-10]": {"in_quanta_of_2e2_over_h": 2.15, "per_area_of_the_cross_section_per_fOhm_m2": 0.946, "the_bulk's_per_fOhm_m2": 0.627, "over_the_bulk's": 1.51, "quanta_with_the_chemical_potential_shifted_by_eV": {"-0.2": 1.51, "-0.1": 2.55, "+0.1": 2.0, "+0.2": 2.0}, "conductivity_over_the_bulk's_if_all_states_had_one_lifetime": 0.617}}, "density_of_states_at_the_chemical_potential_per_eV_and_atom_of_the_conductor": 1.26, "the_bulk's_density_of_states": 0.385}}, "agreement_on_the_conductance_per_area": {"[2-1-10]": {"range_across_methods_as_percent_of_their_mean": 8, "it_is": "above the bulk's in every method"}}, "inside_the_wire": {"about": "In r²SCAN. The shares of the conductance along [2-1-10] weigh each state by its projections on the atoms' spheres, which favour d orbitals.", "a_bond_joins_atoms_of_the_ideal_cut_within_A": 2.94, "percent_of_the_bulk's_bonds_lost": 50, "mean_change_in_a_bond's_length_percent": 0.1, "widest_distance_across_between_nuclei_A": 3.7, "percent_of_atoms_that_lost_a_bond": 100, "percent_of_the_conductance_on_those": 100}, "structure_in_r²SCAN": {"repeat_A": [[3.2359, 0.0, 0.0]], "currents'_directions": {"[2-1-10]": [1.0, 0.0, 0.0]}, "atoms_A": [["Mo", 0.0, 3.575, 5.619], ["P", 1.618, 5.446, 5.886], ["P", 1.618, 1.704, 5.886], ["Mo", 1.618, 3.575, 7.377]]}, "notes_on_the_results": {"doubts": ["In r²SCAN two starts ended in different states of the spins. "]}, "run_times": ["r²SCAN relaxation of a bulk crystal, in VASP, 2 runs (2 atoms): 23 to 80 s each on 16 vCPUs (AMD EPYC).", "r²SCAN bands of a bulk crystal, in VASP (2 atoms): 307 s on 16 vCPUs (AMD EPYC).", "PBEsol relaxation of a bulk crystal, in VASP, 2 runs (2 atoms): 12 to 25 s each on 16 vCPUs (AMD EPYC).", "PBEsol bands of a bulk crystal, in VASP (2 atoms): 85 s on 16 vCPUs (Intel Xeon).", "RPBE relaxation of a bulk crystal, in VASP, 2 runs (2 atoms): 9 to 28 s each on 16 vCPUs (AMD EPYC).", "RPBE bands of a bulk crystal, in VASP (2 atoms): 112 s on 16 vCPUs (AMD EPYC).", "PBEsol bands with spin–orbit coupling of a bulk crystal, in VASP (2 atoms): 344 s on 16 vCPUs (AMD EPYC).", "PBEsol relaxation of a wire, in VASP, 2 runs (4 atoms): 67 to 69 s each on 16 vCPUs (AMD EPYC).", "r²SCAN relaxation of a wire, in VASP (4 atoms): 81 s on 16 vCPUs (AMD EPYC).", "r²SCAN single point of a wire, in VASP, 4 runs (4 atoms): 75 to 269 s each on 16 vCPUs (AMD EPYC, Intel Xeon).", "r²SCAN bands of a wire, in VASP (4 atoms): 418 s on 16 vCPUs (AMD EPYC).", "r²SCAN single point of a bulk crystal, in VASP (2 atoms): 185 s on 16 vCPUs (AMD EPYC).", "PBEsol bands of a wire, in VASP (4 atoms): 110 s on 16 vCPUs (AMD EPYC).", "PBEsol single point of a bulk crystal, in VASP (2 atoms): 50 s on 16 vCPUs (AMD EPYC).", "RPBE bands of a wire, in VASP (4 atoms): 115 s on 16 vCPUs (Intel Xeon).", "RPBE single point of a bulk crystal, in VASP (2 atoms): 75 s on 16 vCPUs (AMD EPYC).", "PBEsol bands with spin–orbit coupling of a wire, in VASP (4 atoms): 437 s on 16 vCPUs (Intel Xeon)."]}